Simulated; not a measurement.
{"formula": "Mg2Ti2Ir3", "space_group": "R-3m", "property": "electric field gradients and quadrupole couplings", "method": {"name": "r²SCAN", "program": "dft", "known_error": "These runs use's own PAW data, which differ from the ground state's."}, "notes": ["The gradients are for atoms at rest. Vzz is the tensor's principal value of largest size. A coupling is the size of eQVzz/h, for the isotope's tabulated quadrupole moment Q (Stone, IAEA, INDC(NDS)-0833, 2021). A site's number counts its element's sites in the structure's order.", "Spin–orbit coupling is left out, which can move the gradients at and beside Ir. In our tests it moved some heavy elements' by next to nothing, and Bi's in Bi₂Se₃ by over half."], "caution": "Some of these results are doubtful; see the notes after them.", "values": {"sites": {"Mg": {"Vzz_1e21_V_per_m2": -1.37, "asymmetry": 0.0, "isotope": "25Mg", "quadrupole_coupling_size_MHz": 6.61, "highest_NQR_line_MHz": 1.98}, "Ti": {"Vzz_1e21_V_per_m2": 4.16, "asymmetry": 0.0, "isotope": "49Ti", "quadrupole_coupling_size_MHz": 24.8, "highest_NQR_line_MHz": 5.32}, "Ir1": {"Vzz_1e21_V_per_m2": -5.02, "asymmetry": 0.0, "Vzz_axis": "along c (towards a neighbouring Mg)", "isotope": "191Ir", "quadrupole_coupling_size_MHz": 99.1, "highest_NQR_line_MHz": 49.6}, "Ir2": {"Vzz_1e21_V_per_m2": 11.8, "asymmetry": 0.0, "Vzz_axis": "along c (along its bonds to Mg and Ti)", "isotope": "191Ir", "quadrupole_coupling_size_MHz": 232, "highest_NQR_line_MHz": 116}}}, "structure": {"cell": {"a": 4.37, "c": 21.213}, "sites": [["Mg", "6c", 0, 0, 0.1308], ["Ti", "6c", 0, 0, 0.3811], ["Ir", "3a", 0, 0, 0], ["Ir", "6c", 0, 0, 0.2608]], "relaxed_in": "r²SCAN", "starting_structure": "a calculated one from the Alexandria database"}, "ground_state": {"method": "r²SCAN", "program": "dft", "energy_above_hull_meV_per_atom": 78, "magnetic_order": "none"}, "notes_on_the_results": {"notes": ["By Löwdin's projections in the DFT code, Ir1's d orbitals hold 8.17 electrons, and dxy + dx²−y² − (dxz + dyz)/2 − dz² is −0.11, with z along the axis of Vzz; Ir2's d orbitals hold 8.30 electrons, and dxy + dx²−y² − (dxz + dyz)/2 − dz² is −0.04, with z along the axis of Vzz. These counts move charge from anions to cations, so they compare only between sites with like neighbours, and to about 0.03 electron. A positive imbalance makes Vzz more positive, but uneven p orbitals, which aren't counted, often outweigh it.", "The gradient at Ir1 and Ir2 is less sure than the known error says.", "At Mg and Ti, a coarser mesh of k-points may change the gradient by up to a quarter, or by 0.04 × 10²¹ V/m² where it is small."]}, "run_times": {"this_property": ["r²SCAN single point with electric field gradients (7 atoms, 4,000 k-points): 64 s on 4 vCPUs (Intel Xeon).", "r²SCAN single point with electric field gradients on a coarser k-mesh as a check (7 atoms, 1,728 k-points): 51 s on 4 vCPUs (Intel Xeon).", "r²SCAN single point (7 atoms, 864 k-points): 26 s on 4 vCPUs (Intel Xeon).", "Together these used 9.4 vCPU-minutes."]}}